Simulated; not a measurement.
{"material": "amorphous BeO on Ge", "family": "amorphous insulators on silicon, germanium and other cubic channels", "design": {"channel": "Ge", "host": "Be", "guest": null, "share": 0.5, "nitrogen": 0}, "what": "one periodic stack of amorphous BeO and Ge(001), with two interfaces", "formula": "Be93Ge88O109", "method": "A stack is periodic, with two abrupt interfaces on Ge(001), and has no native oxide, interlayer, hydrogen or fixed charge. The insulator has just enough extra anions to take the electrons of the faces' cut bonds. The insulator was melted and quenched between the faces by the learned potential PET-MAD, with every mass set to 25 u, under restraints that keep the channel whole, its back bonds free of anions, the anions apart and the film unpolarised. Then r²SCAN relaxed it for up to about eight steps at one k-point, with the channel's inner planes held, and lined up the two sides by the potentials at their atoms. The insulator's edges are medians over 6 cells of the glass alone, which PET-MAD quenched and r²SCAN relaxed. They are from PBE0 with 1/ε∞ of exact exchange, in one snapshot of PET-MAD's zero-point and 300 K vibrations. The channel's edges are HSE06's at r²SCAN's lattice, with the valence edge raised as spin–orbit coupling raises r²SCAN's. The code is our DFT code, but for the channel's lattice and spin–orbit shift and the glass's ε∞, which are VASP's.", "check_against_measurements": {"summary": "This method failed its check, against internal photoemission from one group on 12 channels and photoemission from seven groups on silicon. Between channels, a change in the insulator's conduction edge over the channel's valence edge was 0.68 eV off (root mean square), where 0.5 was allowed and predicting no change gives 0.70. A change of insulator was 0.69 eV off for electrons, against 0.64, and 0.87 for holes, against 0.92. Without silica, both were about twice as far off as predicting no change. Against internal photoemission, the conduction edges of insulators other than silica lay 0.5 eV too low on silicon, on average, and 0.5 eV too high on germanium. Barriers for holes were 0.7 eV too high on average, and Al₂O₃'s and HfO₂'s on silicon 0.9 to 2.3 eV too high. Nine of the alloy channels weren't compared, SiGe among them. The channel's gap, which the barrier for electrons subtracts, is unchecked, as are the density, the permittivity and the bonds.", "properties": {}}, "caveats": ["The potential feels no long-range field, and it sets where the ions near the interface end up, and so the interface's dipole. Melting eight pairs again in r²SCAN moved their mean barriers by up to 0.7 eV, and the standard errors leave that out.", "A stack has a gap if r²SCAN gives it over 0.3 eV at its one k-point. The others are averaged in, and the mean is unsound if they are the majority.", "By our own rule, a cell is partly crystallised if its cations' strongest Bragg peak is over half a perfect crystal's. Glassy ones have 0.15 to 0.4 of it, and some lie between.", "The hybrid's gaps of these glasses can miss those of real films by about 2 eV either way. Silica's is 9.9 eV against a measured 8.9 (Afanas'ev and Stesmans, 2000)."], "this_stack": {"electron_barrier_ev": 4.203, "hole_barrier_ev": 3.515, "r2scan_gap_at_one_k_point_ev": 0.894}, "mean_of_all_stacks": {"electron_barrier_ev": 4.062, "hole_barrier_ev": 3.655, "percent_with_a_gap": 100.0}, "partly_crystallised": false, "strongest_bragg_peak_of_the_cations": 0.19, "mean_atom_of_the_channel_faces": {"bonds_to_insulator_anions": 2.062, "bonds_to_insulator_cations": 0.188, "bonds_along_the_face": 0.0, "share_with_under_four_bonds": 0.0}, "largest_force_left_ev_angstrom": 0.215, "quench_ps": 14.7, "structure_from_learned_potential": {"lattice_angstrom": [[11.361, 0.0, 0.0], [0.0, 11.361, 0.0], [0.0, 0.0, 30.857]], "sites_fractional": [["Ge", 0.0337, 0.0147, 0.4541], ["Ge", 0.2351, 0.2352, 0.4645], ["Ge", 0.9872, 0.4967, 0.4585], ["Ge", 0.2321, 0.7178, 0.463], ["Ge", 0.4939, 0.9889, 0.4711], ["Ge", 0.7596, 0.2659, 0.4533], ["Ge", 0.5234, 0.5259, 0.4531], ["Ge", 0.7396, 0.7363, 0.4674], ["Ge", 0.1217, 0.3699, 0.4159], ["Ge", 0.388, 0.1284, 0.4205], ["Ge", 0.1407, 0.8676, 0.4133], ["Ge", 0.3704, 0.6249, 0.4126], ["Ge", 0.6304, 0.3827, 0.409], ["Ge", 0.8797, 0.1244, 0.4135], ["Ge", 0.6283, 0.879, 0.4209], ["Ge", 0.8665, 0.6298, 0.4146], ["Ge", 0.0008, 0.2494, 0.3678], ["Ge", 0.2605, 0.0044, 0.3704], ["Ge", 0.0008, 0.7515, 0.3697], ["Ge", 0.2477, 0.4956, 0.369], ["Ge", 0.4994, 0.2523, 0.3694], ["Ge", 0.7497, 0.9976, 0.3706], ["Ge", 0.502, 0.7551, 0.3708], ["Ge", 0.7545, 0.5054, 0.3658], ["Ge", 0.125, 0.125, 0.3221], ["Ge", 0.375, 0.375, 0.3221], ["Ge", 0.125, 0.625, 0.3221], ["Ge", 0.375, 0.875, 0.3221], ["Ge", 0.625, 0.125, 0.3221], ["Ge", 0.875, 0.375, 0.3221], ["Ge", 0.625, 0.625, 0.3221], ["Ge", 0.875, 0.875, 0.3221], ["Ge", 0.0, 0.0, 0.2761], ["Ge", 0.25, 0.25, 0.2761], ["Ge", 0.0, 0.5, 0.2761], ["Ge", 0.25, 0.75, 0.2761], ["Ge", 0.5, 0.0, 0.2761], ["Ge", 0.75, 0.25, 0.2761], ["Ge", 0.5, 0.5, 0.2761], ["Ge", 0.75, 0.75, 0.2761], ["Ge", 0.125, 0.375, 0.2301], ["Ge", 0.375, 0.125, 0.2301], ["Ge", 0.125, 0.875, 0.2301], ["Ge", 0.375, 0.625, 0.2301], ["Ge", 0.625, 0.375, 0.2301], ["Ge", 0.875, 0.125, 0.2301], ["Ge", 0.625, 0.875, 0.2301], ["Ge", 0.875, 0.625, 0.2301], ["Ge", 0.0, 0.25, 0.1841], ["Ge", 0.25, 0.0, 0.1841], ["Ge", 0.0, 0.75, 0.1841], ["Ge", 0.25, 0.5, 0.1841], ["Ge", 0.5, 0.25, 0.1841], ["Ge", 0.75, 0.0, 0.1841], ["Ge", 0.5, 0.75, 0.1841], ["Ge", 0.75, 0.5, 0.1841], ["Ge", 0.125, 0.125, 0.1381], ["Ge", 0.375, 0.375, 0.1381], ["Ge", 0.125, 0.625, 0.1381], ["Ge", 0.375, 0.875, 0.1381], ["Ge", 0.625, 0.125, 0.1381], ["Ge", 0.875, 0.375, 0.1381], ["Ge", 0.625, 0.625, 0.1381], ["Ge", 0.875, 0.875, 0.1381], ["Ge", 0.9973, 0.9991, 0.0914], ["Ge", 0.256, 0.2453, 0.0936], ["Ge", 0.9976, 0.5015, 0.0922], ["Ge", 0.2534, 0.7498, 0.0891], ["Ge", 0.4961, 0.9981, 0.0895], ["Ge", 0.7496, 0.2514, 0.0927], ["Ge", 0.4955, 0.5013, 0.0929], ["Ge", 0.7536, 0.7506, 0.0899], ["Ge", 0.1321, 0.3747, 0.0528], ["Ge", 0.3606, 0.1164, 0.0426], ["Ge", 0.127, 0.8826, 0.0442], ["Ge", 0.3697, 0.6107, 0.0429], ["Ge", 0.6221, 0.3774, 0.0497], ["Ge", 0.8685, 0.1235, 0.0467], ["Ge", 0.6214, 0.8695, 0.0437], ["Ge", 0.8731, 0.6194, 0.0427], ["Ge", 0.0156, 0.2446, 0.0109], ["Ge", 0.21, 0.0263, 0.9885], ["Ge", 0.0204, 0.7369, 0.0022], ["Ge", 0.2144, 0.5044, 0.9966], ["Ge", 0.4881, 0.2567, 0.0074], ["Ge", 0.712, 0.0339, 0.0002], ["Ge", 0.5178, 0.7175, 0.0015], ["Ge", 0.7285, 0.5055, 0.999], ["O", 0.3817, 0.8318, 0.7301], ["O", 0.775, 0.6968, 0.7949], ["Be", 0.8513, 0.7822, 0.7668], ["O", 0.5735, 0.0968, 0.8519], ["Be", 0.0905, 0.8668, 0.6664], ["Be", 0.0381, 0.5297, 0.7543], ["O", 0.4303, 0.8539, 0.5671], ["O", 0.6522, 0.8793, 0.8389], ["Be", 0.3386, 0.2228, 0.6248], ["Be", 0.3458, 0.3947, 0.9322], ["Be", 0.1271, 0.6948, 0.9275], ["Be", 0.2365, 0.9934, 0.5981], ["O", 0.4404, 0.7944, 0.9636], ["Be", 0.3776, 0.7757, 0.9205], ["Be", 0.7433, 0.7035, 0.5582], ["Be", 0.1123, 0.2557, 0.7655], ["O", 0.0805, 0.3843, 0.7706], ["Be", 0.8643, 0.8025, 0.6827], ["Be", 0.8331, 0.1933, 0.8267], ["O", 0.8841, 0.1492, 0.6791], ["Be", 0.5126, 0.1438, 0.7578], ["O", 0.5966, 0.8685, 0.689], ["O", 0.2576, 0.1266, 0.6049], ["Be", 0.9036, 0.2487, 0.636], ["Be", 0.189, 0.8887, 0.9002], ["O", 0.5366, 0.3363, 0.8381], ["Be", 0.5228, 0.3109, 0.7214], ["O", 0.789, 0.3835, 0.5611], ["Be", 0.4476, 0.8771, 0.6827], ["O", 0.7, 0.4647, 0.7789], ["O", 0.3998, 0.5223, 0.647], ["Be", 0.6751, 0.7973, 0.7979], ["Be", 0.451, 0.2934, 0.8023], ["Be", 0.3988, 0.747, 0.5952], ["O", 0.2075, 0.5182, 0.5495], ["O", 0.478, 0.1976, 0.627], ["Be", 0.6023, 0.1106, 0.6118], ["O", 0.4207, 0.3691, 0.5765], ["Be", 0.1372, 0.4647, 0.8071], ["Be", 0.1568, 0.8196, 0.5797], ["Be", 0.8019, 0.6281, 0.6429], ["O", 0.6837, 0.7282, 0.8963], ["O", 0.0415, 0.9704, 0.7003], ["O", 0.24, 0.7737, 0.9179], ["Be", 0.3889, 0.8188, 0.8398], ["Be", 0.2779, 0.1251, 0.7812], ["O", 0.1233, 0.8941, 0.8551], ["Be", 0.945, 0.466, 0.6746], ["Be", 0.379, 0.4781, 0.7621], ["Be", 0.4647, 0.0566, 0.8257], ["O", 0.431, 0.423, 0.7181], ["Be", 0.9294, 0.0708, 0.5726], ["O", 0.9536, 0.3633, 0.9853], ["O", 0.0604, 0.1894, 0.7277], ["Be", 0.5039, 0.1189, 0.67], ["Be", 0.3355, 0.8609, 0.5292], ["Be", 0.6939, 0.4706, 0.5751], ["O", 0.4011, 0.938, 0.8162], ["O", 0.6375, 0.2038, 0.5747], ["Be", 0.0835, 0.0947, 0.9225], ["Be", 0.9542, 0.5436, 0.891], ["Be", 0.3975, 0.3865, 0.5283], ["O", 0.957, 0.2566, 0.8261], ["O", 0.4003, 0.7659, 0.6492], ["O", 0.1587, 0.8513, 0.7666], ["O", 0.6035, 0.6476, 0.4783], ["Be", 0.0286, 0.8672, 0.7524], ["O", 0.4807, 0.4762, 0.5058], ["O", 0.1766, 0.7623, 0.6897], ["O", 0.985, 0.7706, 0.6529], ["Be", 0.0849, 0.1998, 0.8379], ["Be", 0.2899, 0.6292, 0.5574], ["O", 0.9857, 0.4909, 0.5183], ["O", 0.8811, 0.184, 0.5914], ["Be", 0.9912, 0.8771, 0.8429], ["Be", 0.8939, 0.3574, 0.9402], ["O", 0.8742, 0.2305, 0.9173], ["Be", 0.9336, 0.8531, 0.5347], ["O", 0.1336, 0.3125, 0.5869], ["Be", 0.8636, 0.1005, 0.9257], ["Be", 0.4584, 0.9026, 0.771], ["Be", 0.1022, 0.5617, 0.5232], ["O", 0.2853, 0.7247, 0.5163], ["O", 0.4194, 0.3391, 0.9681], ["O", 0.6408, 0.4021, 0.6996], ["O", 0.5717, 0.273, 0.7661], ["O", 0.7394, 0.0524, 0.9424], ["Be", 0.5128, 0.427, 0.8732], ["Be", 0.7974, 0.5607, 0.7911], ["Be", 0.7437, 0.3977, 0.738], ["Be", 0.6379, 0.7365, 0.6914], ["O", 0.011, 0.788, 0.9482], ["Be", 0.6241, 0.1401, 0.5296], ["O", 0.1992, 0.0018, 0.9308], ["Be", 0.0345, 0.6914, 0.6955], ["Be", 0.4364, 0.6422, 0.665], ["Be", 0.7017, 0.5943, 0.8941], ["O", 0.0753, 0.6001, 0.8988], ["O", 0.8616, 0.3676, 0.477], ["Be", 0.9514, 0.251, 0.708], ["Be", 0.9496, 0.7475, 0.6044], ["O", 0.8647, 0.3305, 0.737], ["O", 0.7615, 0.7078, 0.6803], ["O", 0.5368, 0.6391, 0.7009], ["Be", 0.36, 0.0822, 0.7067], ["O", 0.8362, 0.5965, 0.8818], ["Be", 0.2433, 0.8178, 0.7298], ["O", 0.9496, 0.8951, 0.7947], ["O", 0.6172, 0.4902, 0.8931], ["O", 0.2533, 0.0701, 0.7351], ["O", 0.4576, 0.7923, 0.8806], ["O", 0.1082, 0.1492, 0.9773], ["O", 0.7658, 0.4271, 0.9511], ["O", 0.0274, 0.7851, 0.5664], ["O", 0.6637, 0.8184, 0.555], ["Be", 0.7092, 0.4105, 0.6521], ["O", 0.175, 0.4292, 0.8528], ["O", 0.9012, 0.8357, 0.8766], ["O", 0.6276, 0.2619, 0.9105], ["O", 0.861, 0.9547, 0.5627], ["O", 0.7321, 0.2739, 0.8326], ["Be", 0.5353, 0.3018, 0.5969], ["O", 0.8358, 0.7472, 0.5122], ["Be", 0.8133, 0.7323, 0.8783], ["O", 0.7637, 0.2881, 0.6405], ["Be", 0.3057, 0.4137, 0.8467], ["O", 0.9659, 0.0154, 0.9269], ["O", 0.6675, 0.5858, 0.5535], ["Be", 0.7529, 0.1773, 0.6685], ["O", 0.132, 0.6349, 0.9829], ["Be", 0.6477, 0.1587, 0.9382], ["O", 0.9225, 0.5119, 0.786], ["O", 0.3699, 0.9053, 0.4818], ["O", 0.0036, 0.3367, 0.6592], ["Be", 0.2524, 0.7756, 0.6436], ["O", 0.8301, 0.6885, 0.5989], ["O", 0.1408, 0.1131, 0.4827], ["Be", 0.1902, 0.8376, 0.8153], ["O", 0.0636, 0.0825, 0.566], ["Be", 0.5463, 0.5007, 0.706], ["O", 0.7981, 0.0603, 0.8241], ["O", 0.4161, 0.0073, 0.6716], ["Be", 0.9147, 0.016, 0.683], ["Be", 0.8748, 0.4092, 0.5256], ["Be", 0.2655, 0.6466, 0.7911], ["Be", 0.674, 0.0122, 0.8395], ["Be", 0.4597, 0.4919, 0.6015], ["O", 0.5442, 0.01, 0.7569], ["O", 0.6033, 0.429, 0.6119], ["Be", 0.7374, 0.9177, 0.5752], ["Be", 0.5559, 0.9023, 0.5633], ["Be", 0.1216, 0.0733, 0.7198], ["O", 0.3773, 0.6117, 0.7637], ["O", 0.5567, 0.7903, 0.7696], ["Be", 0.619, 0.2315, 0.8592], ["O", 0.1729, 0.1839, 0.8018], ["O", 0.8178, 0.9313, 0.6701], ["O", 0.2206, 0.4445, 0.9436], ["Be", 0.354, 0.4167, 0.6731], ["O", 0.2495, 0.7175, 0.5956], ["O", 0.0171, 0.9341, 0.5026], ["O", 0.3521, 0.3943, 0.7989], ["O", 0.636, 0.9774, 0.6041], ["O", 0.1135, 0.6136, 0.4755], ["O", 0.455, 0.1876, 0.711], ["Be", 0.8321, 0.9641, 0.7931], ["O", 0.2794, 0.3184, 0.5127], ["Be", 0.6268, 0.9092, 0.7402], ["O", 0.8219, 0.4978, 0.6539], ["Be", 0.7685, 0.263, 0.5862], ["O", 0.2206, 0.9291, 0.5512], ["Be", 0.6728, 0.3871, 0.9171], ["O", 0.2859, 0.7452, 0.8234], ["O", 0.594, 0.1452, 0.9853], ["O", 0.4056, 0.1577, 0.7967], ["O", 0.9821, 0.4099, 0.9013], ["O", 0.6451, 0.099, 0.6662], ["Be", 0.4606, 0.7114, 0.7461], ["O", 0.7539, 0.8924, 0.7611], ["O", 0.6253, 0.6149, 0.9812], ["O", 0.4373, 0.6139, 0.5714], ["O", 0.0195, 0.5548, 0.7024], ["O", 0.9466, 0.7709, 0.7291], ["Be", 0.9508, 0.8832, 0.9194], ["Be", 0.9728, 0.2765, 0.8839], ["O", 0.67, 0.1945, 0.4893], ["Be", 0.1166, 0.0019, 0.531], ["O", 0.5535, 0.0228, 0.5239], ["Be", 0.122, 0.4683, 0.8988], ["Be", 0.2036, 0.3831, 0.5539], ["Be", 0.5415, 0.5938, 0.5358], ["O", 0.1502, 0.5823, 0.7823], ["O", 0.2694, 0.3222, 0.6549], ["O", 0.1801, 0.8992, 0.6287], ["O", 0.0852, 0.1884, 0.8865], ["Be", 0.1457, 0.177, 0.5832], ["O", 0.3848, 0.4254, 0.8867], ["Be", 0.1356, 0.3335, 0.6378], ["Be", 0.9392, 0.3736, 0.782], ["Be", 0.5926, 0.8063, 0.8757], ["Be", 0.681, 0.9575, 0.6585], ["Be", 0.6496, 0.3497, 0.8039]]}, "structure_after_r2scan": {"lattice_angstrom": [[11.361, 0.0, 0.0], [0.0, 11.361, 0.0], [0.0, 0.0, 30.857]], "sites_fractional": [["Ge", 0.0309, 0.0193, 0.4502], ["Ge", 0.2334, 0.2382, 0.4611], ["Ge", 0.9874, 0.4985, 0.4559], ["Ge", 0.2322, 0.7213, 0.4597], ["Ge", 0.4915, 0.9938, 0.4681], ["Ge", 0.7632, 0.2676, 0.4517], ["Ge", 0.5255, 0.5299, 0.4512], ["Ge", 0.7421, 0.7404, 0.4625], ["Ge", 0.1209, 0.3725, 0.4146], ["Ge", 0.3876, 0.133, 0.4194], ["Ge", 0.1403, 0.872, 0.412], ["Ge", 0.3721, 0.6267, 0.4111], ["Ge", 0.631, 0.383, 0.4092], ["Ge", 0.8786, 0.1278, 0.4114], ["Ge", 0.6286, 0.8845, 0.4199], ["Ge", 0.8695, 0.6311, 0.4128], ["Ge", 0.0017, 0.2514, 0.3663], ["Ge", 0.2619, 0.0063, 0.3692], ["Ge", 0.0028, 0.7529, 0.3681], ["Ge", 0.2485, 0.4969, 0.3678], ["Ge", 0.5009, 0.2539, 0.3682], ["Ge", 0.7496, 0.9995, 0.3688], ["Ge", 0.5043, 0.7574, 0.3697], ["Ge", 0.7548, 0.5059, 0.3651], ["Ge", 0.125, 0.125, 0.3221], ["Ge", 0.375, 0.375, 0.3221], ["Ge", 0.125, 0.625, 0.3221], ["Ge", 0.375, 0.875, 0.3221], ["Ge", 0.625, 0.125, 0.3221], ["Ge", 0.875, 0.375, 0.3221], ["Ge", 0.625, 0.625, 0.3221], ["Ge", 0.875, 0.875, 0.3221], ["Ge", 0.0, 0.0, 0.2761], ["Ge", 0.25, 0.25, 0.2761], ["Ge", 0.0, 0.5, 0.2761], ["Ge", 0.25, 0.75, 0.2761], ["Ge", 0.5, 0.0, 0.2761], ["Ge", 0.75, 0.25, 0.2761], ["Ge", 0.5, 0.5, 0.2761], ["Ge", 0.75, 0.75, 0.2761], ["Ge", 0.125, 0.375, 0.2301], ["Ge", 0.375, 0.125, 0.2301], ["Ge", 0.125, 0.875, 0.2301], ["Ge", 0.375, 0.625, 0.2301], ["Ge", 0.625, 0.375, 0.2301], ["Ge", 0.875, 0.125, 0.2301], ["Ge", 0.625, 0.875, 0.2301], ["Ge", 0.875, 0.625, 0.2301], ["Ge", 0.0, 0.25, 0.1841], ["Ge", 0.25, 0.0, 0.1841], ["Ge", 0.0, 0.75, 0.1841], ["Ge", 0.25, 0.5, 0.1841], ["Ge", 0.5, 0.25, 0.1841], ["Ge", 0.75, 0.0, 0.1841], ["Ge", 0.5, 0.75, 0.1841], ["Ge", 0.75, 0.5, 0.1841], ["Ge", 0.125, 0.125, 0.1381], ["Ge", 0.375, 0.375, 0.1381], ["Ge", 0.125, 0.625, 0.1381], ["Ge", 0.375, 0.875, 0.1381], ["Ge", 0.625, 0.125, 0.1381], ["Ge", 0.875, 0.375, 0.1381], ["Ge", 0.625, 0.625, 0.1381], ["Ge", 0.875, 0.875, 0.1381], ["Ge", 0.9961, 0.9997, 0.0919], ["Ge", 0.2567, 0.2444, 0.0943], ["Ge", 0.9979, 0.5012, 0.093], ["Ge", 0.2553, 0.747, 0.0901], ["Ge", 0.4972, 0.9967, 0.0899], ["Ge", 0.7491, 0.2503, 0.0931], ["Ge", 0.4956, 0.5007, 0.0932], ["Ge", 0.7528, 0.7501, 0.0899], ["Ge", 0.1315, 0.3734, 0.0541], ["Ge", 0.363, 0.116, 0.0432], ["Ge", 0.1255, 0.8771, 0.0468], ["Ge", 0.3692, 0.6084, 0.0427], ["Ge", 0.6206, 0.375, 0.0499], ["Ge", 0.8666, 0.1233, 0.0462], ["Ge", 0.6178, 0.8657, 0.0427], ["Ge", 0.8708, 0.615, 0.0428], ["Ge", 0.0134, 0.2459, 0.0123], ["Ge", 0.2104, 0.0187, 0.9937], ["Ge", 0.0199, 0.732, 0.0052], ["Ge", 0.2125, 0.5005, 0.9973], ["Ge", 0.4868, 0.2566, 0.007], ["Ge", 0.7076, 0.0323, 0.0013], ["Ge", 0.516, 0.7126, 0.0001], ["Ge", 0.7259, 0.5016, 0.9994], ["O", 0.365, 0.8452, 0.7273], ["O", 0.748, 0.6989, 0.786], ["Be", 0.8206, 0.7799, 0.7563], ["O", 0.559, 0.0946, 0.8497], ["Be", 0.0814, 0.8922, 0.6602], ["Be", 0.0199, 0.5707, 0.7455], ["O", 0.4211, 0.8643, 0.5646], ["O", 0.6368, 0.8728, 0.837], ["Be", 0.3301, 0.2367, 0.6174], ["Be", 0.3416, 0.3924, 0.9316], ["Be", 0.1201, 0.6905, 0.9296], ["Be", 0.2331, 0.0035, 0.5919], ["O", 0.4369, 0.7813, 0.9607], ["Be", 0.3689, 0.768, 0.9184], ["Be", 0.7345, 0.7149, 0.5546], ["Be", 0.0457, 0.2322, 0.7881], ["O", 0.036, 0.3689, 0.781], ["Be", 0.8525, 0.8213, 0.6767], ["Be", 0.8277, 0.1775, 0.83], ["O", 0.8672, 0.1632, 0.6788], ["Be", 0.4989, 0.1524, 0.7547], ["O", 0.5829, 0.8813, 0.6865], ["O", 0.2543, 0.137, 0.5967], ["Be", 0.8977, 0.266, 0.6358], ["Be", 0.1823, 0.887, 0.9026], ["O", 0.533, 0.3314, 0.8376], ["Be", 0.5037, 0.3215, 0.7193], ["O", 0.7856, 0.3928, 0.5583], ["Be", 0.4328, 0.8916, 0.6809], ["O", 0.685, 0.4644, 0.7797], ["O", 0.4075, 0.5267, 0.6479], ["Be", 0.6529, 0.7968, 0.795], ["Be", 0.4438, 0.3007, 0.8012], ["Be", 0.3888, 0.7582, 0.5926], ["O", 0.2053, 0.5248, 0.5457], ["O", 0.4682, 0.2086, 0.6238], ["Be", 0.5908, 0.1221, 0.6093], ["O", 0.4129, 0.3773, 0.5739], ["Be", 0.1105, 0.4621, 0.8053], ["Be", 0.1492, 0.8291, 0.5753], ["Be", 0.7908, 0.6423, 0.6404], ["O", 0.6693, 0.7256, 0.8968], ["O", 0.0345, 0.0008, 0.6869], ["O", 0.2313, 0.7685, 0.9178], ["Be", 0.3738, 0.8205, 0.8369], ["Be", 0.2615, 0.1442, 0.7788], ["O", 0.1136, 0.9001, 0.8575], ["Be", 0.9412, 0.483, 0.6664], ["Be", 0.3648, 0.4866, 0.7603], ["Be", 0.4487, 0.0623, 0.8228], ["O", 0.4078, 0.4285, 0.7163], ["Be", 0.9211, 0.08, 0.571], ["O", 0.9621, 0.365, 0.9838], ["O", 0.0026, 0.1627, 0.746], ["Be", 0.4883, 0.1303, 0.6674], ["Be", 0.3297, 0.8676, 0.5252], ["Be", 0.6907, 0.4811, 0.5718], ["O", 0.3836, 0.9426, 0.8139], ["O", 0.6305, 0.2144, 0.5724], ["Be", 0.0864, 0.0908, 0.931], ["Be", 0.944, 0.5392, 0.8939], ["Be", 0.3931, 0.3952, 0.5254], ["O", 0.9615, 0.2048, 0.8361], ["O", 0.3878, 0.778, 0.6463], ["O", 0.1442, 0.8622, 0.7659], ["O", 0.6081, 0.6532, 0.4708], ["Be", 0.0114, 0.8526, 0.7607], ["O", 0.477, 0.4882, 0.5046], ["O", 0.1636, 0.7818, 0.686], ["O", 0.9733, 0.792, 0.6484], ["Be", 0.0918, 0.1625, 0.8491], ["Be", 0.2837, 0.6365, 0.5548], ["O", 0.9843, 0.4984, 0.5157], ["O", 0.8743, 0.1914, 0.592], ["Be", 0.9785, 0.8785, 0.8474], ["Be", 0.8933, 0.3528, 0.9406], ["O", 0.8759, 0.2236, 0.9213], ["Be", 0.9244, 0.8628, 0.5312], ["O", 0.1258, 0.3189, 0.5792], ["Be", 0.8635, 0.0948, 0.9295], ["Be", 0.4429, 0.9112, 0.7685], ["Be", 0.1002, 0.5699, 0.5197], ["O", 0.2831, 0.7299, 0.5135], ["O", 0.4199, 0.3374, 0.9669], ["O", 0.6169, 0.414, 0.6952], ["O", 0.566, 0.2808, 0.7621], ["O", 0.7375, 0.0461, 0.9434], ["Be", 0.5071, 0.4214, 0.8729], ["Be", 0.7736, 0.568, 0.7809], ["Be", 0.7027, 0.3908, 0.7376], ["Be", 0.6243, 0.7489, 0.6893], ["O", 0.0066, 0.7835, 0.9515], ["Be", 0.6201, 0.1469, 0.5278], ["O", 0.1994, 0.9939, 0.9363], ["Be", 0.0292, 0.7136, 0.6879], ["Be", 0.4264, 0.6571, 0.6623], ["Be", 0.6914, 0.5917, 0.8949], ["O", 0.0637, 0.5966, 0.9019], ["O", 0.8648, 0.3705, 0.4752], ["Be", 0.9025, 0.2227, 0.7223], ["Be", 0.94, 0.7611, 0.6003], ["O", 0.8287, 0.3286, 0.7367], ["O", 0.7502, 0.7245, 0.6777], ["O", 0.5225, 0.6521, 0.6984], ["Be", 0.3367, 0.1004, 0.7028], ["O", 0.8278, 0.5978, 0.8858], ["Be", 0.2272, 0.8333, 0.7273], ["O", 0.9364, 0.8885, 0.7998], ["O", 0.6121, 0.4835, 0.8937], ["O", 0.2287, 0.0996, 0.7314], ["O", 0.4434, 0.7884, 0.8771], ["O", 0.1093, 0.1418, 0.9834], ["O", 0.7633, 0.419, 0.9521], ["O", 0.0199, 0.7945, 0.5625], ["O", 0.6545, 0.829, 0.5528], ["Be", 0.6989, 0.4239, 0.6502], ["O", 0.1677, 0.4426, 0.8504], ["O", 0.8911, 0.8365, 0.8823], ["O", 0.6278, 0.2545, 0.9093], ["O", 0.8524, 0.9636, 0.5607], ["O", 0.7311, 0.2673, 0.8312], ["Be", 0.5296, 0.3108, 0.5938], ["O", 0.8286, 0.7569, 0.5096], ["Be", 0.8032, 0.7333, 0.8845], ["O", 0.7535, 0.3023, 0.6381], ["Be", 0.2976, 0.4218, 0.8454], ["O", 0.9671, 0.0117, 0.9326], ["O", 0.6599, 0.5956, 0.5498], ["Be", 0.7384, 0.1913, 0.6652], ["O", 0.1315, 0.6323, 0.985], ["Be", 0.6474, 0.1537, 0.9382], ["O", 0.8992, 0.5382, 0.766], ["O", 0.3687, 0.9078, 0.478], ["O", 0.9975, 0.3612, 0.6494], ["Be", 0.2417, 0.7902, 0.6399], ["O", 0.8207, 0.7008, 0.5962], ["O", 0.1373, 0.1179, 0.479], ["Be", 0.1796, 0.8507, 0.8153], ["O", 0.0543, 0.0899, 0.5615], ["Be", 0.5139, 0.5089, 0.6943], ["O", 0.7815, 0.0496, 0.8253], ["O", 0.3978, 0.0207, 0.6696], ["Be", 0.9042, 0.0318, 0.6762], ["Be", 0.8751, 0.4152, 0.5235], ["Be", 0.2442, 0.6503, 0.7882], ["Be", 0.6568, 0.0063, 0.8385], ["Be", 0.4569, 0.4981, 0.5999], ["O", 0.5307, 0.019, 0.755], ["O", 0.5964, 0.4399, 0.6076], ["Be", 0.7282, 0.9279, 0.5732], ["Be", 0.547, 0.9131, 0.5606], ["Be", 0.093, 0.0851, 0.7216], ["O", 0.3562, 0.6209, 0.7599], ["O", 0.5376, 0.7986, 0.7668], ["Be", 0.6143, 0.2251, 0.8579], ["O", 0.1628, 0.1731, 0.8085], ["O", 0.8047, 0.9469, 0.6652], ["O", 0.2184, 0.4437, 0.944], ["Be", 0.3368, 0.4235, 0.6709], ["O", 0.2404, 0.7253, 0.5925], ["O", 0.0073, 0.942, 0.4988], ["O", 0.3499, 0.4045, 0.7985], ["O", 0.6247, 0.9889, 0.6013], ["O", 0.1123, 0.6188, 0.472], ["O", 0.4394, 0.1989, 0.7083], ["Be", 0.8203, 0.9569, 0.7939], ["O", 0.278, 0.3256, 0.5084], ["Be", 0.6144, 0.9216, 0.7377], ["O", 0.81, 0.5128, 0.6514], ["Be", 0.7636, 0.273, 0.5845], ["O", 0.2132, 0.9363, 0.5456], ["Be", 0.6706, 0.3805, 0.9172], ["O", 0.2669, 0.7488, 0.8211], ["O", 0.5934, 0.145, 0.9854], ["O", 0.3944, 0.1674, 0.7935], ["O", 0.9759, 0.4035, 0.8994], ["O", 0.6312, 0.1116, 0.6635], ["Be", 0.442, 0.7201, 0.7431], ["O", 0.7424, 0.8997, 0.7573], ["O", 0.6252, 0.6106, 0.9804], ["O", 0.4302, 0.6216, 0.5713], ["O", 0.0184, 0.576, 0.6934], ["O", 0.9367, 0.7829, 0.7269], ["Be", 0.9466, 0.8811, 0.9244], ["Be", 0.9768, 0.2622, 0.8872], ["O", 0.6779, 0.1946, 0.4886], ["Be", 0.107, 0.0084, 0.5269], ["O", 0.5454, 0.0325, 0.5214], ["Be", 0.114, 0.4677, 0.897], ["Be", 0.1983, 0.3897, 0.5477], ["Be", 0.531, 0.597, 0.5364], ["O", 0.1292, 0.5793, 0.7777], ["O", 0.2578, 0.3351, 0.6476], ["O", 0.1752, 0.9106, 0.6227], ["O", 0.0984, 0.1871, 0.8968], ["Be", 0.1384, 0.1844, 0.5771], ["O", 0.3783, 0.4219, 0.8857], ["Be", 0.1245, 0.3484, 0.6293], ["Be", 0.9136, 0.4048, 0.7657], ["Be", 0.5787, 0.8005, 0.8739], ["Be", 0.6673, 0.9705, 0.6556], ["Be", 0.6468, 0.348, 0.8051]]}, "definitions": "The barrier for holes is the channel's valence edge less the insulator's, and that for electrons is the insulator's conduction edge less the channel's. By our own rule, the glass's valence edge passes over one filled level for every 20 anions, which in oxides usually puts it 0.2 to 0.7 eV under the highest, and with nitrogen can put it further. Its conduction edge passes over up to as many empty levels that are spread over fewer than ten atoms.", "run_times": ["r²SCAN and HSE06 on the channel's crystal in our DFT code (8 atoms): 44 s on 16 vCPUs (Intel Xeon).", "melt, quench and vibrations of the glass with PET-MAD, 6 runs (152 atoms): 3,662 to 5,825 s each on 4 vCPUs (AMD EPYC).", "r²SCAN relaxation of the glass in our DFT code, 6 runs (152 atoms): 61 to 230 s each on 16 vCPUs (AMD EPYC, Intel Xeon).", "levels of the glass in our DFT code, once with HSE06 and twice with dielectric-dependent PBE0, 6 runs (152 atoms): 126 to 235 s each on 16 vCPUs (AMD EPYC, Intel Xeon).", "melt and quench of the insulator on the channel with PET-MAD, 10 runs (290 atoms): 648 to 2,577 s each on 16 vCPUs (AMD EPYC, Intel Xeon).", "r²SCAN relaxation of the stack in our DFT code, 10 runs (290 atoms): 181 to 638 s each on 16 vCPUs (AMD EPYC, Intel Xeon)."]}